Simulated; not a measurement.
{"formula": "Fe5Co3", "space_group": "P4/mmm", "property": "orbital make-up of the electronic states", "method": {"name": "r²SCAN, with Löwdin's projections of the states", "program": "our DFT code", "known_error": "In our tests on 61 crystals, our DFT code and VASP agreed within 0.05 eV on a centre and 1 point on a share nine times in ten, but another choice of orbitals often changes a share by 10 to 60% of itself, and typically moves a centre by 0.1 eV, or by 0.3 for an early metal's d and 0.7 for a metal's p."}, "notes": ["Our DFT code projects the states on free atoms' orbitals, made orthogonal by Löwdin's method, and our own script averages over energy, so counts and shares are approximate.", "A shell's centre is the mean energy of the middle 80% of its filled states, over all its element's atoms, and its marks are the means around their 10% and 90% points. Its count includes its share of the bonds, so a formally empty shell has one too.", "Energies are from the Fermi level, and states are counted down to −12 eV. A shell may have gaps between its marks, so its centre is a mean and needn't be a level. Weight in a distant band can pull a mark far out, and the centre too.", "Densities of states are of both spins, and are converged to about 5%, except beside narrow peaks and in dips. Those at the Fermi level are averaged over about 0.1 eV, so beside a steep edge they take in its tail.", "The rest of the states lies in shells that aren't named, such as most elements' outer s, or in no orbital, as between the atoms. Most metals' empty p shells aren't projected on, so their neighbours' counts and shares take in part of that weight.", "The remaining notes are on the crystal's structure and ground state.", "r²SCAN can give a metal moments that are too large, or that the real one lacks, and can choose the wrong order."], "structure": {"cell": {"a": 5.686, "c": 2.825}, "sites": [["Fe", "1a", 0, 0, 0], ["Fe", "4k", 0.2514, 0.2514, 0.5], ["Co", "1c", 0.5, 0.5, 0], ["Co", "2f", 0, 0.5, 0]], "relaxed_in": "r²SCAN", "starting_structure": "a calculated one from the Alexandria database"}, "values": {"filled_shells": {"Fe 3d": {"electrons_per_atom": 6.7, "centre_eV": -2.91, "lower_mark_eV": -5.0, "upper_mark_eV": -1.2}, "Co 3d": {"electrons_per_atom": 7.8, "centre_eV": -2.71, "lower_mark_eV": -4.8, "upper_mark_eV": -1.3}}, "states_at_the_fermi_level_per_eV_per_atom": 0.28, "mean_states_per_eV_per_atom_in_ranges_from_the_fermi_level": {"−1.5 to 0 eV": 0.89, "−0.3 to 0 eV": 0.37, "0 to 0.3 eV": 0.23, "0 to 1.5 eV": 0.73}, "shares_at_the_fermi_level_percent": {"Fe 3d": 51, "Co 3d": 21, "the rest": 28}, "states_at_the_fermi_level_per_eV_per_atom_of_its_element": {"Fe 3d": 0.23, "Co 3d": 0.16}}, "ground_state": {"method": "r²SCAN", "program": "our DFT code", "energy_above_hull_meV_per_atom": 0, "magnetic_order": "ferromagnetic"}, "notes_on_the_results": {"notes": ["Within 1.5 eV of the Fermi level the density of states, per eV and atom and averaged over about 0.1 eV, is highest (1.92) at −1.30 eV. Within 1.5 eV of the Fermi level it is lowest (0.22) at +0.20 eV."]}, "run_times": {"this_property": ["Our DFT code, r²SCAN single point with density of states (8 atoms, 468 k-points, 3,312-point k-mesh for the density of states, spin-polarised): 55 s on 16 vCPUs (Intel Xeon)."]}}